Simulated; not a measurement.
{"formula": "Ba2CuZn", "space_group": "Amm2", "property": "optical response and colour of a metal", "method": {"name": "r²SCAN", "program": "dft", "known_error": "In our tests on 21 metals, its reflectance near 633 nm missed the measured one by 4 percentage points in the median, but by 19 to 28 in copper, TiN and AuAl₂, and in an earlier test by 38 in VN."}, "notes": ["The spectrum is that of independent particles, without local fields or spin–orbit coupling. The free electrons' damping isn't calculated, but taken as 0.1 eV. The transitions between bands are smeared by 0.1 eV, and their lifetimes, which would smooth peaks and dips, are left out.", "A reflectance is a flat surface's at normal incidence, and the colour is that of its mirror reflection in daylight. They and ε are means over polarisations. The film is free-standing and has that mean ε, and the sunlight is AM1.5G. The sphere is far smaller than the wavelength, and a value for a range is a mean over photon energy. The dip is the lowest clear local minimum from 390 to 750 nm, and its place is only rough.", "r²SCAN puts the filled d bands of Cu too high, so any transitions from them begin too low, in a true metal by some tenths of an eV.", "The lowest plasmon is taken as the first energy at which ε₁ rises through zero with an ε₂ under 2, or under 5 if that zero is sharp. The strongest peak of energy loss can lie far higher."], "values": {"unscreened_plasma_energy_of_free_electrons_eV": 3.18, "least_unscreened_plasma_energy_over_polarisations_eV": 2.61, "polarisation_of_plasmon_and_onset": "along a", "lowest_plasmon_eV": 6.83, "interband_onset_eV": null, "reflectance_percent": {"450 nm": 47, "550 nm": 60, "633 nm": 67, "650 nm": 68}, "permittivity_at_633_nm": {"ε1": -8.7, "ε2": 8.1}, "dip_in_reflectance": {"wavelength_nm": 420, "reflectance_percent": 40}, "interband_ε2": {"0.5 eV": 77, "0.75 eV": 52, "1 eV": 28, "1.25 eV": 23, "1.5 eV": 18, "2 eV": 7.7, "3 eV": 5.4, "5 eV": 3.1}, "plasmonic_quality_−ε1/ε2_at_633_nm": 1.1, "colour_CIELAB": {"L*": 82, "a*": 1, "b*": 12, "C*": 12}, "sunlight_absorbed_by_an_opaque_piece_percent": 36, "daylight_through_a_10_nm_film_percent": 49, "width_of_hyperbolic_range_eV": 0.0, "absorption_of_a_small_sphere_in_water_um2_per_um3": {"400 to 700 nm": 39, "700 to 1350 nm": 6.1}, "mean_interband_ε2_from_800_to_2500_nm": 37}, "structure": {"cell": {"a": 4.577, "b": 4.701, "c": 12.946}, "sites": [["Ba", "2a", 0, 0, 0], ["Ba", "2b", 0.5, 0, 0.2744], ["Cu", "2a", 0, 0, 0.6776], ["Zn", "2b", 0.5, 0, 0.5883]], "relaxed_in": "r²SCAN", "starting_structure": "a calculated one from the Alexandria database"}, "ground_state": {"method": "r²SCAN", "program": "dft", "energy_above_hull_meV_per_atom": 56, "magnetic_order": "none"}, "notes_on_the_results": {"notes": ["The free electrons' plasma energy is 3.18 eV (3.6 along a, 3.2 along b and 2.6 along c). The plasmon is given for light polarised along a, where the crystal conducts best. With the transitions between bands, the lowest plasmon lies at 6.83 eV, where that polarisation's ε₁ rises through zero and ε₂, with the free electrons' part, is 1.2. By axis, the lowest plasmons are: 6.83 eV along a, 4.63 eV (a zero at 0.37 eV is too damped) along b and 7.32 eV (a zero at 0.30 eV is too damped) along c.", "Up to 8 eV, the mean ε₂ of the transitions between bands has local peaks of 77 at 0.5 eV and 3.3 at 4.9 eV. For light polarised along a, the ε₂ of the transitions between bands is already over 1 at 0.3 eV, the lowest energy that is looked at, so no onset is given. A clear window, in which it stays under 1 just above the plasmon, is looked for only where the plasmon lies under 5 eV.", "At 633 nm, by axis, ε is −12 + 9.8i along a, −8.9 + 6.3i along b and −5.4 + 8.2i along c. Depending on the polarisation, it reflects 72% along a, 71% along b and 57% along c, a contrast of 15 points.", "Between 0.5 and 5 eV, a small sphere of it in water absorbs with its most prominent peak at 4.28 eV, where its cross-section for each volume is 110 μm² per μm³ and ε is −2.0 + 2.3i for the polarisation that absorbs most. The sphere's plasmon needs ε₁ near −3.5 and a small ε₂.", "From 2.88 eV to 3.37 eV, ε₁ is negative for one polarisation and positive for another, and that is the widest of several such stretches. But to count as hyperbolic it has to be larger in size than ε₂ in both, and no such range is 0.05 eV wide. Within that stretch it comes nearest at 3.24 eV, where ε is −3.1 + 3.6i along a, 0.93 + 5.1i along b and −2.8 + 6.7i along c.", "The remaining notes are on the crystal's structure and ground state.", "Another structure of this formula, one from OQMD in space group P6_3/mmc, lies 49 meV per atom below the crystal."]}, "run_times": {"this_property": ["r²SCAN single point with independent-particle optics (4 atoms, 480 k-points, 240-point k-mesh for the optics, 74 bands, k·p interpolation between the k-points): 61 s on 4 vCPUs (Intel Xeon)."]}}